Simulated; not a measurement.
{"formula": "BaInAlF6", "space_group": "P3m1", "property": "electronic permittivity and Born charges", "method": {"name": "HSE06 perturbation theory, with the ions held, on the structure from r²SCAN", "program": "dft", "known_error": "In our tests of HSE06 on 19 crystals without moments, the electronic permittivity was typically 2% from the measured one, and at worst 35% too low."}, "notes": ["The indices and the reflectance, at normal incidence, hold well below the gap and above the vibrations, and the polarisability is by Clausius and Mossotti's relation. A single permittivity is a mean over directions, and the single index and the reflectance follow from the mean electronic permittivity. The principal indices are listed lowest first, and the birefringence is their spread.", "Tensors have x along a and y in the plane of a and b, and a Born tensor is that of the atom at its site's listed position, with a row for each direction of the field. An element's sites are numbered in the structure's order.", "The structure's stability wasn't tested in HSE06.", "The remaining notes are on the crystal's structure and ground state.", "The gap of a halide in r²SCAN is typically 25 to 35% too narrow, by our tests."], "structure": {"cell": {"a": 5.639, "c": 4.739}, "sites": [["Ba", "1a", 0, 0, 0], ["In", "1b", "1/3", "2/3", 0.4555], ["Al", "1c", "2/3", "1/3", 0.6624], ["F", "3d", 0.514, 0.486, 0.8815], ["F", "3d", 0.8236, 0.1764, 0.4579]], "relaxed_in": "r²SCAN", "starting_structure": "a calculated one from the Alexandria database"}, "values": {"electronic_permittivity": 2.75, "refractive_index": 1.66, "principal_refractive_indices": [1.63, 1.671, 1.671], "birefringence": 0.041, "reflectance_below_the_gap": 0.061, "electronic_polarisability_Å3_per_formula_unit": 11.5, "electronic_permittivity_tensor": [[2.79, 0, 0], [0, 2.79, 0], [0, 0, 2.66]], "born_charges_e": [{"site": "Ba", "mean": 2.81, "tensor": [[2.82, 0, 0], [0, 2.82, 0], [0, 0, 2.79]]}, {"site": "In", "mean": 2.0, "tensor": [[2.11, 0, 0], [0, 2.11, 0], [0, 0, 1.76]]}, {"site": "Al", "mean": 2.98, "tensor": [[3.19, 0, 0], [0, 3.19, 0], [0, 0, 2.55]]}, {"site": "F1", "mean": -1.29, "tensor": [[-1.31, 0.09, 0.06], [0.09, -1.21, -0.04], [0.02, -0.01, -1.34]]}, {"site": "F2", "mean": -1.31, "tensor": [[-1.29, -0.28, 0.23], [-0.28, -1.61, -0.13], [0.23, -0.13, -1.03]]}]}, "ground_state": {"method": "r²SCAN", "program": "dft", "energy_above_hull_meV_per_atom": 50, "magnetic_order": "none"}, "run_times": {"this_property": ["HSE06 single point (9 atoms, 3×3×3 k-mesh): 16 s on 16 vCPUs (Intel Xeon).", "HSE06 DFPT permittivity and Born charges with their ground state (9 atoms, 3×3×3 k-mesh, further k-points of its own for the field's response): 26 s on 16 vCPUs (Intel Xeon).", "Together these used 11 vCPU-minutes."]}}